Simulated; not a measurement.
{"material": "amorphous SiO₂/largely crystalline HfO₂ with an oxide layer of 75% Ta and 25% Sr", "family": "dipole layers between amorphous silica and largely crystalline hafnia", "design": {"dopant": "Ta", "codopant": "Sr", "share": 25}, "added_cations_1e14_per_cm2": {"Sr": 1.81, "Ta": 5.44}, "method": "Learned potentials made this structure. NEP89 quenched the two films, and PET-MAD relaxed them, and then, with every mass set to 25 u, melted the middle of the stack at 5000 K, held it at 3200 K for 4.5 ps, cooled it to 1400 K in 9 ps and then to 100 K, and relaxed it. r²SCAN at 500 eV (PAW, Γ point, dipole correction) then relaxed it for up to 12 steps, towards 0.12 eV/Å. Atoms tagged 0 stayed where the potentials put them, and those tagged 2 moved as one body. The undoped stacks' and crystalline oxides' values were calculated beforehand in the DFT code, with the same PAW files. A threshold shift is the vacuum step of a blank, which is the same stack with a layer of HfO₂, less this stack's.", "check_against_measurements": "This method missed its check: for six elements, differences between mean shifts were 0.32 V off, where 0.25 was allowed and predicting no change gives 0.44. That supports a large change's direction, and not its size. The other quantities are unchecked. Measured with Sr alone, in other stacks: the most negative of five caps of unknown dose (Kirsch et al., Applied Physics Letters, 2008), whose shifts were 0.25 to 0.6 V in size (Sivasubramani et al., VLSI Symposium 2007).", "limits": "There is no silicon channel, gate metal or fixed charge, and the layer was put at the interface by hand. The potentials have no explicit long-range electrostatics. PET-MAD's energies favour large dipoles more than r²SCAN's do, so it probably exaggerates differences between layers. The slab's free faces can set its gap. The melt's height is fixed by an assumed volume for each oxide, which the added thickness mostly repeats.", "note": "This is one small glass. Its step scatters from glass to glass by 0.6 to 1.2 V, depending on the layer, so only the mean of many is a prediction. A state's shares are as the DFT code divides it among the atoms, and another division would give other shares.", "zero_of_the_shifts": "The blank only adds HfO₂ to HfO₂, which should shift nothing, yet its vacuum step lies 0.26 ± 0.05 V from that of the stack with no layer, for an unknown cause. So the zero of these shifts is unsure by about that much, and those from the blank were mostly more negative than the measured ones.", "threshold_shift_of_all_cells_V": {"mean": -0.465, "standard_error": 0.065, "cells": 127, "mean_from_the_stack_with_no_layer": -0.205}, "r2SCAN": {"vacuum_step_hafnia_less_silica_eV": -1.129, "slab_gap_eV": 3.454, "highest_filled_state_shares": {"O": 0.94, "Si": 0.06, "Hf": 0.0, "Ta": 0.0, "Sr": 0.0}, "lowest_empty_state_shares": {"O": 0.37, "Si": 0.0, "Hf": 0.13, "Ta": 0.49, "Sr": 0.01}, "threshold_shift_V": 0.245, "largest_force_left_eV_per_angstrom": 0.091, "dopants": {"Sr": {"effective_coordination_number": 4.71, "oxygen_bond_angstrom": 2.576, "share_of_its_oxygens_on_Si": 0.3, "share_of_its_oxygens_on_Hf": 0.2}, "Ta": {"effective_coordination_number": 4.69, "oxygen_bond_angstrom": 1.923, "share_of_its_oxygens_on_Si": 0.12, "share_of_its_oxygens_on_Hf": 0.54}}, "Si_O_Si_bridges": 46, "oxygens_on_one_Si": 4, "O_O_bonds": 0}, "structure_from_the_learned_potentials": {"cell_angstrom": [10.5, 10.5, 30.0], "elements": "O Si O O O O Si O O O Si O O Si O O Si Si Si O O Si O O O Si Si O Si O O O Si O O Si Si O O Si O Si O Si O O O O Si Si O O Si O O Si O O Si O O O O O O O Si O O O Si O O O Hf O O O O O Hf O O Hf O O Hf O O O Hf O O O Hf O O O Hf O Hf O O O O O O O O O O O Hf O O Hf Hf Hf O O Hf O O Hf Hf Hf Hf Hf Hf Hf O O O Hf Hf Hf O O O O O O Hf O Ta O O O Ta O O O Ta O Ta O Ta O O Sr Sr O O Ta O O O O O", "tags": "0100100010110011011101001011001101001001100010000001001000010111011011111122122211121122122121122121112221121222221121222221212221111111211112121111111111111111111111111", "positions_angstrom": [[7.891, 5.193, 6.581], [9.342, 1.826, 10.628], [6.822, 0.282, 8.311], [1.609, 0.13, 8.262], [1.882, 1.548, 10.543], [0.536, 1.276, 6.14], [8.693, 3.921, 7.245], [8.406, 7.182, 8.282], [1.964, 8.502, 14.44], [0.491, 7.145, 8.175], [8.855, 4.696, 10.366], [7.795, 1.747, 10.147], [2.058, 3.404, 5.631], [9.74, 7.282, 9.221], [9.722, 6.083, 10.342], [6.966, 8.818, 10.208], [4.563, 2.6, 8.52], [2.113, 8.327, 12.789], [3.163, 5.361, 11.963], [7.397, 5.023, 11.005], [5.439, 8.671, 8.014], [9.864, 9.413, 11.515], [3.94, 5.146, 5.493], [1.858, 6.798, 5.902], [3.382, 9.277, 12.374], [4.308, 0.776, 6.191], [6.301, 5.626, 12.076], [0.715, 8.968, 12.246], [6.03, 9.64, 9.165], [7.02, 7.79, 6.108], [5.958, 9.845, 12.421], [4.064, 1.313, 12.114], [7.302, 1.797, 8.577], [9.832, 8.703, 10.035], [4.41, 7.724, 5.747], [0.564, 7.515, 6.578], [7.004, 8.691, 11.829], [9.622, 7.086, 5.951], [4.414, 2.258, 5.442], [3.118, 2.375, 11.217], [7.211, 4.738, 17.223], [1.221, 1.483, 9.064], [6.127, 2.892, 8.618], [3.434, 6.524, 6.228], [4.789, 5.484, 11.573], [3.928, 3.719, 7.565], [5.436, 10.142, 5.834], [4.317, 1.161, 7.783], [8.194, 6.815, 6.702], [3.628, 3.622, 5.976], [8.135, 2.38, 7.293], [2.354, 6.801, 12.366], [0.884, 2.815, 6.56], [3.536, 6.479, 7.838], [10.128, 1.532, 9.262], [1.424, 10.497, 6.64], [8.848, 4.271, 8.806], [2.868, 0.084, 5.903], [5.616, 8.594, 6.398], [9.503, 3.377, 11.159], [0.703, 9.109, 6.321], [6.572, 7.22, 12.315], [2.675, 3.714, 11.946], [4.857, 10.257, 10.141], [10.112, 3.799, 6.472], [4.068, 2.754, 10.002], [2.971, 6.808, 9.322], [1.507, 2.741, 8.077], [2.734, 5.538, 10.251], [10.135, 1.911, 16.829], [4.484, 10.243, 11.727], [2.862, 8.25, 9.805], [6.48, 4.764, 13.439], [5.075, 3.086, 15.432], [10.209, 0.62, 23.028], [8.461, 10.004, 22.741], [10.211, 1.31, 20.875], [6.709, 9.682, 24.553], [8.46, 7.28, 22.549], [8.456, 2.03, 22.542], [1.622, 1.873, 20.422], [4.988, 3.497, 18.828], [5.043, 0.817, 18.882], [4.958, 8.534, 24.13], [10.173, 6.231, 20.985], [8.136, 3.653, 15.171], [1.457, 8.536, 24.134], [1.457, 4.758, 22.744], [8.834, 6.201, 18.735], [4.958, 10.005, 22.738], [8.458, 3.281, 24.128], [6.701, 0.785, 20.847], [8.459, 4.755, 22.742], [0.063, 9.797, 16.617], [8.507, 7.454, 20.406], [3.209, 1.989, 24.497], [3.213, 7.24, 24.506], [6.834, 6.052, 20.762], [6.708, 5.869, 23.032], [3.298, 0.737, 20.797], [10.064, 9.844, 18.718], [8.472, 0.655, 18.956], [4.956, 4.757, 22.742], [6.705, 7.241, 24.501], [6.707, 1.989, 24.495], [6.682, 3.321, 20.708], [7.028, 2.022, 16.94], [4.954, 7.282, 22.546], [3.152, 6.094, 20.868], [4.956, 2.031, 22.542], [10.204, 1.988, 24.5], [1.458, 10.006, 22.741], [3.208, 0.62, 23.026], [1.455, 7.284, 22.551], [2.984, 8.572, 20.215], [8.334, 2.04, 20.41], [8.46, 8.534, 24.132], [1.604, 2.509, 16.97], [3.207, 9.682, 24.554], [1.454, 2.033, 22.544], [4.957, 3.281, 24.127], [10.21, 9.68, 24.557], [10.205, 7.238, 24.51], [3.233, 4.662, 19.21], [10.208, 5.871, 23.035], [1.316, 7.368, 20.414], [1.456, 3.284, 24.13], [6.71, 0.618, 23.026], [3.207, 5.872, 23.034], [6.74, 9.908, 19.13], [10.217, 8.794, 20.51], [10.235, 4.391, 17.022], [2.937, 8.937, 17.087], [6.655, 4.704, 19.191], [4.889, 7.435, 20.366], [4.975, 2.189, 20.431], [6.707, 4.43, 24.555], [4.944, 5.744, 15.822], [1.433, 5.785, 18.989], [8.468, 3.404, 18.921], [2.175, 3.002, 15.136], [10.207, 4.429, 24.558], [3.363, 10.037, 18.831], [3.206, 4.43, 24.557], [10.449, 6.034, 17.82], [8.516, 8.962, 12.323], [5.202, 0.499, 15.009], [3.279, 1.28, 17.146], [8.63, 3.059, 16.918], [3.424, 5.119, 13.699], [7.329, 6.89, 15.332], [0.432, 6.824, 16.126], [6.744, 5.22, 15.403], [3.248, 3.296, 20.714], [5.285, 1.226, 16.669], [4.918, 5.962, 18.987], [1.299, 8.516, 16.246], [1.549, 3.13, 18.905], [6.696, 8.542, 20.665], [5.272, 8.282, 15.915], [6.324, 2.129, 13.561], [5.013, 8.726, 18.809], [8.34, 8.689, 18.699], [3.599, 4.262, 15.322], [2.826, 4.389, 17.124], [1.413, 0.343, 18.982], [6.224, 10.095, 17.107], [9.716, 0.574, 11.591], [0.682, 8.028, 18.333]]}, "structure_after_r2SCAN": {"cell_angstrom": [10.5, 10.5, 30.0], "elements": "O Si O O O O Si O O O Si O O Si O O Si Si Si O O Si O O O Si Si O Si O O O Si O O Si Si O O Si O Si O Si O O O O Si Si O O Si O O Si O O Si O O O O O O O Si O O O Si O O O Hf O O O O O Hf O O Hf O O Hf O O O Hf O O O Hf O O O Hf O Hf O O O O O O O O O O O Hf O O Hf Hf Hf O O Hf O O Hf Hf Hf Hf Hf Hf Hf O O O Hf Hf Hf O O O O O O Hf O Ta O O O Ta O O O Ta O Ta O Ta O O Sr Sr O O Ta O O O O O", "tags": "0100100010110011011101001011001101001001100010000001001000010111011011111122122211121122122121122121112221121222221121222221212221111111211112121111111111111111111111111", "positions_angstrom": [[7.891, 5.193, 6.581], [9.348, 1.829, 10.618], [6.822, 0.282, 8.311], [1.609, 0.13, 8.262], [1.867, 1.553, 10.546], [0.536, 1.276, 6.14], [8.693, 3.921, 7.245], [8.406, 7.182, 8.282], [2.077, 8.474, 14.318], [0.491, 7.145, 8.175], [8.88, 4.708, 10.353], [7.798, 1.754, 10.146], [2.058, 3.404, 5.631], [9.74, 7.282, 9.221], [9.759, 6.086, 10.339], [6.975, 8.796, 10.178], [4.563, 2.6, 8.52], [2.153, 8.298, 12.678], [3.194, 5.342, 11.904], [7.409, 5.072, 10.908], [5.439, 8.671, 8.014], [9.878, 9.407, 11.49], [3.94, 5.146, 5.493], [1.858, 6.798, 5.902], [3.448, 9.216, 12.289], [4.308, 0.776, 6.191], [6.312, 5.618, 11.991], [0.752, 8.974, 12.181], [6.03, 9.64, 9.165], [7.02, 7.79, 6.108], [6.001, 9.836, 12.382], [4.058, 1.286, 12.108], [7.302, 1.797, 8.577], [9.821, 8.716, 10.004], [4.41, 7.724, 5.747], [0.564, 7.515, 6.578], [7.022, 8.668, 11.793], [9.622, 7.086, 5.951], [4.414, 2.258, 5.442], [3.121, 2.354, 11.224], [7.499, 4.632, 17.028], [1.221, 1.483, 9.064], [6.127, 2.892, 8.618], [3.434, 6.524, 6.228], [4.813, 5.478, 11.46], [3.928, 3.719, 7.565], [5.436, 10.142, 5.834], [4.317, 1.161, 7.783], [8.194, 6.815, 6.702], [3.628, 3.622, 5.976], [8.135, 2.38, 7.293], [2.35, 6.761, 12.292], [0.884, 2.815, 6.56], [3.536, 6.479, 7.838], [10.124, 1.534, 9.25], [1.424, 10.497, 6.64], [8.848, 4.271, 8.806], [2.868, 0.084, 5.903], [5.616, 8.594, 6.398], [9.499, 3.381, 11.156], [0.703, 9.109, 6.321], [6.549, 7.214, 12.298], [2.691, 3.708, 11.93], [4.872, 10.272, 10.126], [10.112, 3.799, 6.472], [4.066, 2.724, 10.001], [2.95, 6.789, 9.312], [1.507, 2.741, 8.077], [2.72, 5.496, 10.204], [10.388, 1.797, 16.521], [4.517, 10.246, 11.712], [2.82, 8.229, 9.797], [6.557, 4.709, 13.312], [5.333, 3.028, 15.281], [10.516, 0.429, 22.819], [8.769, 9.813, 22.532], [10.5, 1.096, 20.637], [7.017, 9.491, 24.343], [8.767, 7.089, 22.34], [8.764, 1.839, 22.332], [1.92, 1.689, 20.212], [5.285, 3.31, 18.607], [5.32, 0.652, 18.67], [5.265, 8.343, 23.921], [10.481, 6.032, 20.775], [8.372, 3.594, 14.937], [1.765, 8.345, 23.924], [1.765, 4.566, 22.534], [9.143, 6.041, 18.532], [5.265, 9.814, 22.529], [8.765, 3.09, 23.918], [7.001, 0.604, 20.626], [8.766, 4.564, 22.532], [0.286, 9.686, 16.524], [8.806, 7.269, 20.207], [3.517, 1.798, 24.288], [3.52, 7.049, 24.297], [7.147, 5.864, 20.561], [7.016, 5.678, 22.823], [3.607, 0.56, 20.593], [10.344, 9.705, 18.604], [8.746, 0.508, 18.716], [5.263, 4.566, 22.533], [7.012, 7.05, 24.291], [7.015, 1.798, 24.286], [6.979, 3.142, 20.506], [7.3, 1.897, 16.666], [5.262, 7.09, 22.337], [3.456, 5.905, 20.674], [5.263, 1.839, 22.332], [10.512, 1.797, 24.291], [1.765, 9.814, 22.531], [3.515, 0.429, 22.817], [1.762, 7.092, 22.342], [3.289, 8.386, 20.037], [8.622, 1.866, 20.188], [8.767, 8.342, 23.923], [1.84, 2.416, 16.746], [3.514, 9.491, 24.344], [1.762, 1.842, 22.334], [5.264, 3.09, 23.918], [10.517, 9.489, 24.347], [10.513, 7.047, 24.3], [3.526, 4.49, 19.032], [10.515, 5.68, 22.826], [1.618, 7.189, 20.233], [1.764, 3.092, 23.92], [7.017, 0.427, 22.816], [3.514, 5.68, 22.825], [7.03, 9.721, 18.912], [10.512, 8.607, 20.358], [10.551, 4.228, 16.832], [3.202, 8.808, 16.903], [6.942, 4.526, 18.996], [5.192, 7.255, 20.166], [5.272, 2.011, 20.225], [7.015, 4.238, 24.346], [5.193, 5.697, 15.667], [1.749, 5.626, 18.805], [8.732, 3.226, 18.682], [2.464, 2.906, 14.929], [10.515, 4.238, 24.348], [3.66, 9.845, 18.656], [3.513, 4.238, 24.348], [10.761, 5.877, 17.635], [8.538, 8.919, 12.291], [5.4, 0.429, 14.832], [3.538, 1.21, 16.958], [8.896, 2.946, 16.67], [3.558, 5.158, 13.618], [7.586, 6.825, 15.126], [0.686, 6.69, 15.953], [6.98, 5.168, 15.244], [3.55, 3.115, 20.516], [5.527, 1.118, 16.504], [5.215, 5.776, 18.81], [1.514, 8.405, 16.139], [1.83, 2.958, 18.712], [6.99, 8.363, 20.462], [5.507, 8.27, 15.516], [6.668, 2.081, 13.494], [5.305, 8.554, 18.626], [8.644, 8.528, 18.527], [3.848, 4.191, 15.17], [3.078, 4.294, 16.946], [1.72, 0.157, 18.808], [6.452, 9.957, 16.891], [9.696, 0.565, 11.579], [0.967, 7.864, 18.18]]}, "run_times": ["melt and quench of 2 cells with the learned potential PET-MAD, 64 runs (169 atoms): 2,132 to 3,980 s each on 4 vCPUs (AMD EPYC, Intel Xeon).", "r²SCAN relaxation, 128 runs (169 atoms): 130 to 752 s each on 16 vCPUs (AMD EPYC, Intel Xeon).", "HSE06 single point, 4 runs (169 atoms): 419 to 652 s each on 16 vCPUs (AMD EPYC)."]}